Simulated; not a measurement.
{"formula": "V2O3F3", "space_group": "Cm", "property": "altermagnetism and spin splitting", "method": {"name": "r²SCAN+U+rVV10 (U = 1 eV on V)", "program": "dft", "known_error": "Its classing of a given order agreed with a second analysis for all 137 antiferromagnets in our tests, so it is as sure as the calculated order and structure."}, "notes": ["These values belong to the calculated collinear order, which may well not be the real one, and another order would have others.", "In the calculated order, spins are parallel out to 4.74 Å, and opposed in all of the V2–V2 pairs at 4.86 Å and in none at 5.83 Å. An element's sites are numbered as they come in the structure. The real crystal's pattern can be another.", "The remaining notes are on the crystal's structure and ground state.", "r²SCAN+U+rVV10 can choose the wrong magnetic order, or give one to a crystal that really has none.", "A U can give moments to a compound with one d electron that really has none, as it does the metal SrVO₃, and VO₂, whose ions really pair."], "caution": "The crystal's structure or ground state is in some doubt; see the notes after the results.", "values": {"is_altermagnet": false, "largest_spin_moment_within_a_sphere_μB": 0.72}, "structure": {"cell": {"a": 4.739, "b": 8.485, "c": 4.72, "beta": 103.83}, "sites": [["V", "2a", 0, 0, 0], ["V", "2a", 0.4847, 0, 0.4322], ["O", "2a", 0.6998, 0, 0.2054], ["O", "4b", 0.1881, 0.1451, 0.1917], ["F", "2a", 0.1958, 0, 0.696], ["F", "4b", 0.2049, 0.3582, 0.7127]], "relaxed_in": "r²SCAN+U+rVV10 (U = 1 eV on V)", "starting_structure": "a calculated one from the Alexandria database"}, "ground_state": {"method": "r²SCAN+U+rVV10", "program": "dft", "energy_above_hull_meV_per_atom": 77, "magnetic_order": "antiferromagnetic", "kind_of_order_is_decided_in_this_method": false}, "notes_on_the_results": {"notes": ["It isn't an altermagnet, since a translation takes one spin's atoms to the other's, which makes the two spins' bands the same at every k-point. None of the orders that were searched is one.", "The remaining notes are on the crystal's structure and ground state.", "The crystal's relaxation began in space group P1 with 8 atoms in the primitive cell, and ended within 0.03 Å of the higher symmetry of space group Cm.", "Another structure of this formula, one from the Materials Project in space group P1, lies 65 meV per atom below the crystal.", "The magnetic order is undecided, since the lowest states are too close to rank with confidence."]}}